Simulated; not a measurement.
{"formula": "K2CO3", "space_group": "P6_3/mmc", "property": "Bader charges", "method": {"name": "r²SCAN, with Bader's analysis of the density", "program": "our DFT code", "known_error": "In our tests on over 100 crystals, our DFT code's and VASP's mean charges of an element differed by 0.01 e in the median, and by about 0.3 e at most, in perchlorates, where our DFT code's match a calculation with all the electrons."}, "notes": ["A Bader charge is not an oxidation state: in a salt it's usually smaller, and in an alloy it also counts how the atoms share the space.", "Our own script averages the atoms' charges, and gives any maximum of the density on a bond between two like atoms of a non-metal or metalloid to those atoms.", "The remaining notes are on the crystal's structure and ground state.", "A real form can lie above another if it is made at high pressure or temperature. DFT can also misrank two forms, as r²SCAN puts rutile above anatase, and hcp Co above bcc.", "The gap in r²SCAN is typically 20 to 30% too narrow, by our tests."], "values": {"mean_charges_e": {"K": 0.87, "C": 2.32, "O": -1.35}, "mean_basin_volumes_Å3": {"K": 20.0, "C": 3.5, "O": 18.0}}, "structure": {"cell": {"a": 5.741, "c": 6.829}, "sites": [["K", "2a", 0, 0, 0], ["K", "2c", "1/3", "2/3", 0.25], ["C", "2d", "1/3", "2/3", 0.75], ["O", "6h", 0.7965, 0.593, 0.25]], "relaxed_in": "r²SCAN", "starting_structure": "a calculated one from the Materials Project"}, "ground_state": {"method": "r²SCAN", "program": "our DFT code", "energy_above_hull_meV_per_atom": 15, "magnetic_order": "none"}, "notes_on_the_results": {"notes": ["The remaining notes are on the crystal's structure and ground state.", "The crystal lies 15 meV per atom above another structure of this formula, a measured one (COD 9009644) in space group P2_1/c."]}, "run_times": {"this_property": ["Our DFT code, r²SCAN single point with Bader charges (12 atoms, 294 k-points): 11 s on 4 vCPUs (AMD EPYC)."]}}